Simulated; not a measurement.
{"formula": "BaMoO4", "space_group": "I4_1/a", "property": "point defect", "of": {"defect": "Cl on O's site"}, "method": {"name": "r²SCAN supercell at one k-point, searched from several starting structures in PBEsol, corrected for its size, and set against HSE06's band edges", "program": "VASP 6.6.1, with our DFT code for the band edges and the permittivity, and pydefect 0.10.1 for the correction", "known_error": "Twenty donors' levels were 0.15 eV from measured ones on average, but the seven deeper than 0.1 eV were 0.4 off and the worst 1.4; formation energies were 0.5 eV off for Schottky and Frenkel pairs, nearly all in halides, and a like calculation of neutral oxygen vacancies was 0.8 eV off."}, "notes": ["Charges from +1 to −1 were calculated, in a supercell of 60 atoms whose images lie 10.9 Å apart. There, at one mean-value k-point, away from Γ, VASP relaxed eight defect structures with PBEsol, and then, with r²SCAN, the best at each charge that the defect held. A relaxation stops, often at its first step in the second functional, once it is predicted to gain under 4 meV more in the first or 8 meV in the second, and that gain is counted. One that runs out of steps may have up to 50 meV left. The size correction (after Kumagai and Oba) uses a static permittivity of 8.0 to 10.2 by axis.", "Only the nearest neighbours are listed, so longer bonds may be left out. In such a compound of Mo, HSE06's gap may be too wide as well as too narrow, and the levels' depths err with it. The edges' error also passes into the formation energies of charged states, and of those with a shallow or localised carrier.", "The remaining notes are on the crystal's structure and ground state.", "In a wide-gap oxide of Ti, V, Nb, Ta, Mo or W, the gap in r²SCAN is typically 0 to 15% below the measured edge of absorption, by our tests."], "caution": "The crystal's structure or ground state is in some doubt; see the notes after the results.", "structure": {"origin_choice": 2, "cell": {"a": 5.616, "c": 12.758}, "sites": [["Ba", "4a", 0, 0.25, 0.125], ["Mo", "4b", 0, 0.25, 0.625], ["O", "16f", 0.1208, 0.0177, 0.7025]], "relaxed_in": "r²SCAN", "starting_structure": "a measured one from the Crystallography Open Database"}, "values": {"host_band_gap_eV": 5.58, "stable_charges": [1, 0], "transition_levels": [{"charges": "+1/0", "above_valence_band_eV": 3.64, "below_conduction_band_eV": 1.95}], "formation_energy_with_fermi_level_at_valence_band_top_eV": {"+1": -1.68, "0": 1.95, "-1": 7.71}, "formation_energy_with_fermi_level_in_mid_gap_eV": 1.11, "growth_for_these_energies": {"favours_the_defect": "most", "chemical_potentials_from_elements_at_0_K_eV": {"Cl": -1.43, "O": -2.12}, "in_equilibrium_with": ["solid BaCl₂ from the Materials Project", "solid MoO₂ from the Materials Project"]}, "unpaired_electrons": {"+1": 0, "0": 1}, "capture_of_a_carrier": {"charge_before": 0, "captures": "hole", "zero_phonon_line_eV": 3.64, "relaxation_energy_eV": 0.89, "mean_phonon_energy_meV": 75, "huang_rhys_factor": 11.9, "classical_barrier_to_nonradiative_capture_eV": 2.11, "emission_peak_if_radiative_eV": 2.74, "emission_width_at_300_K_eV": 0.64}}, "ground_state": {"method": "r²SCAN", "program": "our DFT code", "energy_above_hull_meV_per_atom": 0, "magnetic_order": "none"}, "notes_on_the_results": {"notes": ["Aligned by the mean electrostatic potential, HSE06's valence-band top lies 0.71 eV below r²SCAN's, and its conduction-band bottom 0.38 eV above r²SCAN's, whose gap is 4.49 eV with the supercell's settings. Unless it is said below, a deep level stays put while those edges move, so its depth changes by that edge's shift.", "No negative state was found to be stable in the gap (though the crossing (0/−1) lies only 0.17 eV inside the conduction band).", "At a charge of +1, it has 1 Mo at 2.41 Å, 1 O at 2.92 Å and 2 Ba at 3.06 Å, where O had 1 Mo at 1.77 Å, 2 Ba at 2.75 to 2.79 Å and 1 O at 2.87 Å, and one Mo atom has moved 0.9 Å away from the defect's site. At a charge of 0, with one unpaired electron and 75% of the atoms' spin on one Mo, it has 1 Mo at 2.41 Å and 2 Ba at 3.06 Å, where O had 1 Mo at 1.77 Å and 2 Ba at 2.75 to 2.79 Å, and one Mo atom has moved 0.9 Å away from the defect's site.", "At a charge of −1 it or the atoms near it can rearrange, but the best such structure that was found misses being stable by 0.17 eV where it comes nearest: it has 1 Mo at 2.41 Å, 1 O at 2.93 Å and 3 Ba at 2.94 to 3.27 Å, where O had 1 Mo at 1.77 Å, 2 Ba at 2.75 to 2.79 Å and 1 O at 2.87 Å, and lies 0.7 Å off the site, and 2 O atoms have moved 0.7 Å off their sites.", "At a charge of 0 the defect can capture a hole from the valence-band top, which frees 3.64 eV. The atoms then move, by 2.9 amu^½ Å in mass-weighted distance, and give 0.89 eV to phonons, so the emission peaks at 2.74 eV. Of that relaxation, 0.34 eV is the correction for the cell's size, mostly for the ions' polarisation beyond it. The motion and its forces are only those within the cell. By the forces that set off that motion, the phonons' mean energy is 75 meV, and so the Huang–Rhys factor is 12. That makes the band 0.61 eV wide at half its height in the cold, and 0.64 eV at 300 K. The two states' parabolas cross 2.1 eV up, which is the classical barrier to capture without light. Any error in HSE06's gap passes into these energies. Stiff modes rule the phonons' mean energy, so the Huang–Rhys factor is a lower bound. The hole is taken from its band's edge, though by this method it first traps itself in this crystal, by 0.67 eV, which would lower the zero-phonon line by as much. In our tests in GaN, this method's emission peaks were 0.15 to 0.9 eV too low.", "Cl₂ and O₂ are taken as no richer than at 1000 K and 1 bar, and all else is at 0 K. With the Fermi level less than 1.68 eV above the valence-band top its energy is below zero, so it would form until it had pushed the Fermi level back.", "The remaining notes are on the crystal's structure and ground state.", "Learned potentials relaxed some other structures of this formula and put them higher, and DFT didn't calculate them, so one may still be lower."]}, "run_times": {"this_property": ["Our DFT code, r²SCAN single point (12 atoms, 4×4×4 k-mesh): 4 s on 4 vCPUs (AMD EPYC).", "Our DFT code, HSE06 single point with band energies (12 atoms, 32 k-points, bands at 1 k-point): 16 s on 16 vCPUs (AMD EPYC).", "Our DFT code, r²SCAN single point with band energies (12 atoms, 5×5×5 k-mesh, bands at 4 k-points): 7 s on 4 vCPUs (Intel Xeon).", "Our DFT code, r²SCAN DFPT Γ-point phonons, permittivity and Born charges with their ground state (12 atoms, 4×4×4 k-mesh, 4×4×4 k-mesh for the density and further k-points of its own for the field's response): 12 s on 16 vCPUs (AMD EPYC).", "pydefect, finite-size charge corrections, 9 runs: 1 to 3 s each on 4 vCPUs, summing to 20 s.", "Its runs, timed or not, include those on the perfect crystal, and any on an element, but not those behind its hull of competing phases."]}}